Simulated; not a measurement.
{"formula": "Y2O3", "space_group": "Ia-3", "property": "the thermal expansion, the Grüneisen parameter, and the volume and bulk modulus when warm", "method": {"name": "quasi-harmonic phonons, starting from the crystal as relaxed in r²SCAN", "program": "The DFT code; the learned potential PET-OMAD; the learned potential PET-MAD; the learned potential PET-OMat", "settings": {"functional": "r2SCAN", "axes": false}, "run_in": "r²SCAN", "by_quantity": ["bulk modulus: r²SCAN, Reuss's bound at 300 K", "Grüneisen parameter, linear thermal expansion: r²SCAN, quasi-harmonic to first order, at 300 K", "heat capacity: r²SCAN, quasi-harmonic to first order, at constant pressure, with the electrons' part, if any, at 300 K", "mean linear thermal expansion: r²SCAN, quasi-harmonic to first order"], "in_general": "Phonons at a few wavevectors are calculated with the crystal pulled and pushed, after relaxing it in the chosen functional. Grüneisen's relation gives the expansion, at the volume of 0 K. Further anharmonicity and magnetic disorder are left out. For 50 simple crystals at 300 K, PBEsol and r²SCAN were typically 5–10% off measurement, and one time in ten a quarter off (Adachi, 2009; Corruccini and Gniewek, 1961; others). The DFT code gives the forces and stresses. Our own scripts take the compliance and the phonons by finite differences, and sum over the modes. Learned potentials, on structures that they relaxed, usually guide the choice of wavevectors and swelling.", "caveats": ["Learned potentials only chose its wavevectors and screened its stability.", "This first-order formula was chosen here over the full quasi-harmonic one because it matched measured expansions better, and this crystal may have been among those compared."]}, "caution": "Some of these results are doubtful; see the notes after them.", "values": {"mean_linear_thermal_expansion_at_300_K_by_r²SCAN_in_10⁻⁶/K": 6.5, "mean_linear_thermal_expansion_from_300_to_1000_K_by_r²SCAN_in_10⁻⁶/K": 7.7, "mean_Grüneisen_parameter_at_300_K_by_r²SCAN": 1.28, "thermal_pressure_coefficient_at_300_K_by_r²SCAN_in_MPa/K": 2.85, "Reuss_bulk_modulus_at_300_K_by_r²SCAN_in_GPa": "144.2 (and 149.1 at 0 K without vibrations)", "heat_capacity_at_constant_pressure_at_300_K_by_r²SCAN_in_J/(K·mol_of_atoms)": 20.4, "volume_at_300_K_with_vibrations_by_r²SCAN_in_Å³_per_atom": "15.07 (and 14.93 without them)", "mean_linear_thermal_expansion_at_300_K_in_the_full_quasi-harmonic_approximation_by_r²SCAN_in_10⁻⁶/K": 6.7, "share_of_the_positive_part_of_the_expansion_at_300_K_that_modes_with_a_negative_Grüneisen_parameter_cancel_by_r²SCAN_in_%": 2}, "structure": {"cell": {"a": 10.61}, "sites": [["Y", "8a", 0, 0, 0], ["Y", "24d", 0.2825, 0, 0.25], ["O", "48e", 0.0983, 0.1408, 0.6299]], "relaxed_in": "r²SCAN", "starting_structure": "a measured one from the Crystallography Open Database"}, "notes_on_the_results": {"notes": ["Thermal expansion, quasi-harmonic to first order, in the DFT code with r²SCAN. The phonons are frozen waves at one special wavevector, in a supercell of 80 atoms, with the crystal pulled and pushed by up to 0.8%. The wavevectors were chosen by the learned potentials PET-OMAD and PET-MAD, which give 6.9 and 6.6 × 10⁻⁶/K for the mean coefficient, on structures that the potentials relaxed and DFT didn't. In our tests on smaller cells such a set typically missed a denser one's mean coefficient by 1%, and one time in ten by 4%.", "At 300 K the mean linear coefficient is 6.5 × 10⁻⁶/K. The mean coefficient is 2.0 at 100 K, 5.1 at 200 K, 7.2 at 400 K, 7.5 at 500 K, 7.9 at 700 K, 8.1 at 1000 K and 8.1 at 1300 K, and averages 7.7 from 300 to 1000 K. The modes and the stiffness are kept as at 0 K, so a real crystal's coefficient usually rises further when hot.", "At 300 K the coefficient is the mean Grüneisen parameter, 1.28, times the heat capacity, 2.24 J/(K cm³), over three times the bulk modulus, 145.8 GPa by Reuss's bound, all at the volume that zero-point motion gives at 0 K. The first two multiply to the thermal pressure coefficient, by which the pressure rises at fixed volume: 2.85 MPa/K. The full quasi-harmonic approximation, which lets the crystal soften as it swells and here, as a simplification, takes each frequency as a straight line in the strain, gives 6.7 × 10⁻⁶/K, and in insulators tends to overshoot.", "The lowest third of the modes, at 160 cm⁻¹ on average and with 91% of their kinetic energy on Y, have a Grüneisen parameter of 0.80, and add 1.6 × 10⁻⁶/K to the mean coefficient. For the middle third (315 cm⁻¹ on average, 75% on O, which may mix unlike modes) those are 1.72 and 3.0, and for the highest (480 cm⁻¹, 96% on O) 1.40 and 1.9. In our test, a finer set of wavevectors typically moved such a parameter by under 0.1, but by up to 0.4, and a frequency by up to 6%. Modes with a negative Grüneisen parameter cancel 2% of what the rest adds.", "Zero-point motion changes the static crystal's volume by +0.61%, and warming to 300 K by a further +0.31%, which makes 15.07 Å³ per atom. That takes the bulk modulus from the static crystal's 149.1 GPa to 144.2. The heat capacity at 300 K is 20.2 J/(K·mol of atoms) at constant volume, and 20.4 at constant pressure.", "The calculated modes' frequencies follow, in cm⁻¹ at the volume of 0 K, with each one's Grüneisen parameter under an even pressure in brackets. At H: 2 × 99 (−0.03), 3 × 101 (−0.02), 112 (0.96), 3 × 113 (−0.64), 118 (0.68), 2 × 122 (0.91), 3 × 122 (0.78), 3 × 140 (0.57), 2 × 141 (0.71), 3 × 173 (1.52), 180 (1.30), 3 × 185 (1.38), 3 × 192 (1.31), 3 × 196 (1.03), 209 (1.03), 3 × 228 (1.37), 3 × 236 (1.15), 2 × 254 (1.31), 2 × 259 (1.45), 268 (1.91), 3 × 271 (1.98), 278 (1.49), 2 × 284 (1.78), 3 × 287 (1.68), 3 × 302 (2.09), 3 × 311 (1.52), 2 × 322 (1.88), 3 × 323 (1.59), 2 × 333 (1.73), 3 × 340 (1.91), 3 × 353 (1.95), 365 (1.19), 2 × 366 (1.40), 3 × 368 (1.63), 374 (2.27), 3 × 383 (1.73), 3 × 388 (1.17), 3 × 401 (1.73), 419 (1.69), 3 × 420 (0.74), 432 (0.95), 2 × 439 (1.83), 3 × 459 (1.62), 3 × 465 (1.68), 2 × 469 (1.75), 3 × 512 (1.00), 549 (1.32), 3 × 551 (1.30), 3 × 558 (1.34), 3 × 583 (1.16), 3 × 606 (1.32).", "In DFT the crystal is stable at the wavevectors that were calculated, near the volume that zero-point motion gives it, and hasn't been tested elsewhere. It is stable throughout the zone in the learned potentials PET-OMAD, PET-MAD and PET-OMat, on structures that the potentials relaxed and DFT didn't. Left out are defects, melting and other changes of phase, and any anharmonicity beyond the modes' shift with strain."], "on_the_method": {"caveats": ["The wavevectors were chosen by the learned potentials PET-OMAD and PET-MAD, which give 6.9 and 6.6 × 10⁻⁶/K for the mean coefficient, on structures that the potentials relaxed and DFT didn't. In our tests on smaller cells such a set typically missed a denser one's mean coefficient by 1%, and one time in ten by 4%.", "For the middle third (315 cm⁻¹ on average, 75% on O, which may mix unlike modes) those are 1.72 and 3.0, and for the highest (480 cm⁻¹, 96% on O) 1.40 and 1.9. In our test, a finer set of wavevectors typically moved such a parameter by under 0.1, but by up to 0.4, and a frequency by up to 6%."]}}, "run_times": {"this_calculation": ["The learned potential PET-OMAD, relaxation, and quasi-harmonic phonons in supercells (40-atom unit cell): 2.4 min on 16 vCPUs (AMD EPYC).", "The learned potential PET-MAD, relaxation, and quasi-harmonic phonons in supercells (40-atom unit cell): 3.3 min on 16 vCPUs (AMD EPYC).", "The learned potential PET-OMat, relaxation, and quasi-harmonic phonons in supercells (40-atom unit cell): 2.6 min on 16 vCPUs (AMD EPYC).", "r²SCAN single point, 14 runs (40 atoms, 32 k-points): 17 to 73 s each on 4 vCPUs, summing to 7.2 min.", "r²SCAN single point, 12 runs (80 atoms, 12 k-points): 36 s to 1.7 min each on 16 vCPUs, summing to 11 min.", "Together these used 5.7 vCPU-hours."]}}